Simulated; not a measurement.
{"formula": "Sb4O4(SO4)(OH)2", "space_group": "Pca2_1", "property": "point defect", "of": {"defect": "O vacancy", "site": ["O", "4a", 0.1165, 0.4905, 0.5859]}, "method": {"name": "r²SCAN supercell at one k-point, searched from several starting structures in PBEsol, corrected for its size, and set against HSE06's band edges", "program": "VASP 6.6.1, with our DFT code for the band edges and the permittivity, and pydefect 0.10.1 for the correction", "known_error": "Seven anion vacancies' levels were 0.6 eV from measured ones on average; formation energies were 0.5 eV off for Schottky and Frenkel pairs, nearly all in halides, and a like calculation of neutral oxygen vacancies was 0.8 eV off."}, "notes": ["The remaining notes are on the crystal's structure and ground state.", "The gap in r²SCAN is typically 20 to 30% too narrow, by our tests."], "caution": "Some of these results are doubtful; see the notes after them.", "structure": {"cell": {"a": 5.803, "b": 11.308, "c": 15.024}, "sites": [["Sb", "4a", 0.0209, 0.1382, 0], ["Sb", "4a", 0.0529, 0.3586, 0.4839], ["Sb", "4a", 0.1032, 0.4124, 0.1586], ["Sb", "4a", 0.1545, 0.0928, 0.3188], ["O", "4a", 0.0383, 0.2916, 0.7703], ["O", "4a", 0.0717, 0.0104, 0.8844], ["O", "4a", 0.1165, 0.4905, 0.5859], ["O", "4a", 0.1543, 0.8879, 0.2201], ["O", "4a", 0.1477, 0.7515, 0.8176], ["O", "4a", 0.1847, 0.294, 0.0668], ["O", "4a", 0.2044, 0.1922, 0.428], ["O", "4a", 0.2233, 0.0369, 0.0714], ["O", "4a", 0.2193, 0.4475, 0.9134], ["O", "4a", 0.2268, 0.698, 0.6635], ["H", "4a", 0.1382, -0.0154, 0.111], ["H", "4a", 0.1408, 0.3976, 0.8702], ["S", "4a", 0.1818, 0.7623, 0.244]], "relaxed_in": "r²SCAN", "starting_structure": "a measured one from the Crystallography Open Database"}, "values": {"host_band_gap_eV": 4.65, "stable_charges": [2, 0, -2], "further_charges_may_be_stable": true, "transition_levels": [{"charges": "+2/0", "above_valence_band_eV": 2.16, "below_conduction_band_eV": 2.49}, {"charges": "0/-2", "above_valence_band_eV": 3.04, "below_conduction_band_eV": 1.6}], "formation_energy_with_fermi_level_at_valence_band_top_eV": {"+2": -2.09, "+1": 0.24, "0": 2.23, "-1": 5.44, "-2": 8.32}, "formation_energy_with_fermi_level_in_mid_gap_eV": 2.23, "growth_for_these_energies": {"chemical_potentials_from_elements_at_0_K_eV": {"O": -1.78}, "in_equilibrium_with": ["solid SbO₂ from the Materials Project", "solid Sb₆O₇(SO₄)₂ from the Materials Project", "solid Sb₂O₂(SO₄) (structure by analogy)"]}, "opposite_growth": {"chemical_potentials_from_elements_at_0_K_eV": {"O": -1.77}, "in_equilibrium_with": ["solid SbO₂ from the Materials Project", "solid Sb₂O₂(SO₄) (structure by analogy)", "solid Sb(SO₄)(OH)·H₂O from the Materials Project"], "adds_to_formation_energy_eV": 0.01}, "capture_of_a_carrier": {"charge_before": 1, "captures": "hole", "zero_phonon_line_eV": 2.33, "relaxation_energy_eV": 1.82, "mean_phonon_energy_meV": 36, "huang_rhys_factor": null, "classical_barrier_to_nonradiative_capture_eV": 0.04, "emission_peak_if_radiative_eV": null, "emission_width_at_300_K_eV": null}}, "ground_state": {"method": "r²SCAN", "program": "our DFT code", "energy_above_hull_meV_per_atom": 0, "magnetic_order": "none"}, "notes_on_the_results": {"notes": ["Charges from +4 to −4 were calculated, in a supercell of 136 atoms whose images lie 11.6 Å apart. There, at one mean-value k-point, away from Γ, VASP relaxed 29 defect structures with PBEsol, and then, with r²SCAN, the best at each charge that the defect held. A relaxation stops, often at its first step in the second functional, once it is predicted to gain under 4 meV more in the first or 8 meV in the second, and that gain is counted. One that runs out of steps may have up to 50 meV left. The size correction (after Kumagai and Oba) uses a static permittivity of 13 to 26 by axis. Of three sites it is on the one that is lowest at a charge of +2, by 1.39 and 1.95 eV in PBEsol. Its other charges were started only there, and on another site its levels may differ. Of the ten sites that O has, only three were calculated.", "Aligned by the mean electrostatic potential, HSE06's valence-band top lies 0.46 eV below r²SCAN's, and its conduction-band bottom 0.30 eV above r²SCAN's, whose gap is 3.89 eV with the supercell's settings. These values leave out spin–orbit coupling, which narrows the ground state's gap by 0.04 eV. Unless it is said below, a deep level stays put while those edges move, so its depth changes by that edge's shift.", "The level (+2/0) takes more than one electron at once (negative U), and there the charge +1 lies 0.17 eV higher. The level (0/−2) takes more than one electron at once (negative U), and there the charge −1 lies 0.16 eV higher.", "At a charge of +2, its 3 nearest Sb (at first 2.01 to 2.17 Å away) move by up to 0.5 Å outwards, and one O and one Sb have formed a bond of 2.15 Å. At a charge of 0, its 3 nearest Sb (at first 2.01 to 2.17 Å away) move by up to 0.4 Å inwards. At a charge of −2, its 3 nearest Sb (at first 2.01 to 2.17 Å away) move by up to 0.1 Å outwards and 0.4 Å inwards, and 3 atoms have between them formed 1 O–Sb bond of 2.31 Å and 1 Sb–Sb bond of 2.94 Å. At a charge of −4, one O atom nearby moves 1.8 Å, and then has 1 S at 1.49 Å, while one other O atom moves 1.4 Å away from the site, and 7 atoms have between them formed 3 O–Sb bonds of 2.22 to 2.46 Å and 1 Sb–Sb bond of 2.78 Å.", "By these energies the crystal can't form from H₂ and O₂ at 1000 K and 1 bar (−0.71 eV for H and −1.10 eV for O), so the growth that needs the least of those gases is taken, whether or not it is the best.", "At a charge of +1 the defect can capture a hole from the valence-band top, which frees 2.33 eV. The atoms then move, by 10.5 amu^½ Å in mass-weighted distance, and give 1.82 eV to phonons, so the emission peaks at 0.52 eV. Of that relaxation, 0.39 eV is the correction for the cell's size, mostly for the ions' polarisation beyond it. The motion and its forces are only those within the cell. By the forces that set off that motion, the phonons' mean energy is 36 meV, and so the Huang–Rhys factor is 51. That makes the band 0.60 eV wide at half its height in the cold, and 0.77 eV at 300 K. The two states' parabolas cross 0.04 eV up, which is the classical barrier to capture without light. Any error in HSE06's gap passes into these energies. This capture is at the level (+2/+1), 2.33 eV above the valence-band top and 2.32 eV below the conduction-band bottom. That isn't among the levels above, since the state at a charge of +1 misses being stable by 0.17 eV where it comes nearest. In that state, with one unpaired electron and 60% of the atoms' spin on one Sb, its 3 nearest Sb (at first 2.01 to 2.17 Å away) move by up to 0.3 Å outwards and 0.2 Å inwards. Stiff modes rule the phonons' mean energy, and far softer ones the atoms' motion, so that Huang–Rhys factor can't be trusted. By these energies so much of what the capture frees goes to phonons that it would hardly give light, so its peak and width are only for information. The hole is taken from its band's edge, though by this method it first traps itself in this crystal, by 0.54 eV, which would lower the zero-phonon line by as much. In our tests in GaN, this method's emission peaks were 0.15 to 0.9 eV too low.", "At a charge of −4, but for the move of the conduction-band bottom to HSE06's, electrons are bound hardly more deeply than in the perfect crystal, if at all, and may lie on the host. So that charge isn't counted. A separate search, for the crystal's doping limits, found this defect lower, with a formation energy at the valence-band top of 4.63 eV at a charge of −1, 7.76 eV at −2, 11.69 eV at −3, 15.00 eV at −4 and 19.36 eV at −5, though perhaps on another site. So a stable charge or a level may be missing or wrong here. Whether a charge more negative than −2 is stable isn't known, since that turns on an energy that this method can't give.", "These numbers aren't settled, and are only for information. With the Fermi level at the valence-band top, the formation energy came out at 11.98 eV at a charge of −3 and 15.43 eV at −4. Counted from the valence-band top, the runs put the level (−2/−4) at 3.55 eV.", "With the Fermi level less than 1.04 eV above the valence-band top, or less than 0.49 eV below the conduction-band bottom, its energy is below zero, so it would form until it had pushed the Fermi level back.", "Only the nearest neighbours are listed, so longer bonds may be left out. HSE06 often makes so wide a gap too narrow, by a few tenths of an eV or, in the widest, by over 2 eV, so levels may lie further from one edge or both than is given, and one just inside the true gap may be missed. The edges' error also passes into the formation energies of charged states, and of those with a shallow or localised carrier."]}, "run_times": {"this_property": ["Our DFT code, HSE06 single point (68 atoms, 6 k-points): 3.9 min on 32 vCPUs (AMD EPYC).", "Our DFT code, r²SCAN single point with band energies (68 atoms, 30 k-points, bands at 4 k-points): 46 s on 16 vCPUs (AMD EPYC).", "Our DFT code, r²SCAN DFPT Γ-point phonons, permittivity and Born charges with their ground state (68 atoms, 8 k-points, further k-points of its own for the field's response): 6.5 min on 16 vCPUs (AMD EPYC).", "pydefect, finite-size charge corrections, 35 runs: 2 to 4 s each on 4 vCPUs, summing to 91 s.", "Its runs, timed or not, include those on the perfect crystal, and any on an element, but not those behind its hull of competing phases."]}}